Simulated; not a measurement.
{"formula": "Ta5Ge", "space_group": "Cmmm", "property": "plasma frequency and Fermi velocity", "method": {"name": "r²SCAN", "program": "The DFT code and BoltzTraP2 26.3.1", "known_error": "In our tests on 28 metals, its plasma frequencies missed the measured ones by 13% in the median and were mostly too high, most of all in the magnets Fe and FeSn, at 1.7 and 2.6 times the measured."}, "notes": ["BoltzTraP2 interpolated the bands from 318 irreducible k-points. The sums over the Fermi surface are at 300 K, without spin–orbit coupling. The plasma frequency is Drude's, unscreened. All electrons are taken to have one mean free path λ, which isn't calculated. Correlations that make electrons heavier are left out."], "values": {"plasma_frequency_eV": 3.5, "rms_fermi_velocity_1e5_m_per_s": 3.78, "resistivity_times_mean_free_path_1e-16_ohm_m2": 16.4, "lowest_plasma_frequency_eV": 2.95, "highest_plasma_frequency_eV": 4.17, "resistivity_times_mean_free_path_along_best_axis_1e-16_ohm_m2": 11.9, "resistivity_times_mean_free_path_along_worst_axis_1e-16_ohm_m2": 22.0}, "structure": {"cell": {"a": 4.49, "b": 13.45, "c": 3.472}, "sites": [["Ta", "2a", 0, 0, 0], ["Ta", "4i", 0, 0.3351, 0], ["Ta", "4j", 0, 0.162, 0.5], ["Ge", "2c", 0.5, 0, 0.5]], "relaxed_in": "r²SCAN", "starting_structure": "a calculated one from the Alexandria database"}, "ground_state": {"method": "r²SCAN", "program": "dft", "energy_above_hull_meV_per_atom": 104, "magnetic_order": "none"}, "notes_on_the_results": {"notes": ["The plasma frequency is 4.17 eV along c, 3.26 along a and 2.95 along b, with a root mean square of 3.50. On their own k-mesh, these sums have 0.57 states per eV and atom at the Fermi level.", "The resistivity times λ is 11.9 × 10⁻¹⁶ Ω m² along c, 18.6 along a and 22.0 along b, with a harmonic mean of 16.4."]}, "run_times": {"this_property": ["r²SCAN single point with band energies (6 atoms, 384 k-points, bands at 132 k-points): 12 s on 4 vCPUs (AMD EPYC).", "r²SCAN single point with band energies, 2 runs (6 atoms, 384 k-points): 8 s (bands at 318 k-points) and 8 s (bands at 320 k-points) on 16 vCPUs (AMD EPYC).", "BoltzTraP2, band interpolation and Boltzmann transport, 2 runs (6 atoms, 6 bands): 4 s (132 irreducible k-points) and 5 s (318 irreducible k-points) on 4 vCPUs (AMD EPYC).", "Together these used 5.7 vCPU-minutes."]}}